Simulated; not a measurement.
{"formula": "NbNiPt2", "space_group": "Pmmn", "property": "optical response and colour of a metal", "method": {"name": "r²SCAN", "program": "dft", "known_error": "In our tests on 21 metals, its reflectance near 633 nm missed the measured one by 4 percentage points in the median, but by 19 to 28 in copper, TiN and AuAl₂, and in an earlier test by 38 in VN."}, "notes": ["The spectrum is that of independent particles, without local fields or spin–orbit coupling. The free electrons' damping isn't calculated, but taken as 0.1 eV. The transitions between bands are smeared by 0.1 eV, and their lifetimes, which would smooth peaks and dips, are left out.", "A reflectance is a flat surface's at normal incidence, and the colour is that of its mirror reflection in daylight. They and ε are means over polarisations. The film is free-standing and has that mean ε, and the sunlight is AM1.5G. The sphere is far smaller than the wavelength, and a value for a range is a mean over photon energy.", "The lowest plasmon is taken as the first energy at which ε₁ rises through zero with an ε₂ under 2, or under 5 if that zero is sharp. The strongest peak of energy loss can lie far higher. Over 8 eV ε₁ often grazes zero, so the plasmon can be many eV wide, and another zero could have counted. Its energy hasn't been tested against measurement."], "values": {"unscreened_plasma_energy_of_free_electrons_eV": 3.88, "least_unscreened_plasma_energy_over_polarisations_eV": 2.78, "polarisation_of_plasmon_and_onset": "along a", "lowest_plasmon_eV": 13.54, "interband_onset_eV": null, "reflectance_percent": {"450 nm": 59, "550 nm": 58, "633 nm": 59, "650 nm": 58}, "permittivity_at_633_nm": {"ε1": 13, "ε2": 35}, "interband_ε2": {"0.5 eV": 38, "0.75 eV": 37, "1 eV": 35, "1.25 eV": 31, "1.5 eV": 31, "2 eV": 35, "3 eV": 30, "5 eV": 11}, "colour_CIELAB": {"L*": 81, "a*": 0, "b*": -1, "C*": 1}, "sunlight_absorbed_by_an_opaque_piece_percent": 41, "daylight_through_a_10_nm_film_percent": 12, "width_of_hyperbolic_range_eV": 0.0, "absorption_of_a_small_sphere_in_water_um2_per_um3": {"400 to 700 nm": 7.6, "700 to 1350 nm": 3.2}, "mean_interband_ε2_from_800_to_2500_nm": 34}, "structure": {"origin_choice": 2, "cell": {"a": 4.441, "b": 5.436, "c": 4.812}, "sites": [["Nb", "2a", 0.25, 0.25, 0.1521], ["Ni", "2b", 0.25, 0.75, 0.1682], ["Pt", "4e", 0.25, 0.4989, 0.6743]], "relaxed_in": "r²SCAN", "starting_structure": "a guess, made by putting other elements into another crystal's structure, and relaxing or resizing it with learned potentials"}, "ground_state": {"method": "r²SCAN", "program": "dft", "energy_above_hull_meV_per_atom": 0, "magnetic_order": "none"}, "notes_on_the_results": {"notes": ["The free electrons' plasma energy is 3.88 eV (4.6 along a, 4.1 along b and 2.8 along c). The plasmon is given for light polarised along a, where the crystal conducts best. That polarisation's ε₁ first rises through zero at 0.72 eV, but with an ε₂ of 42 that is too damped to count as a plasmon. The lowest zero that is sharp, or has little loss, is the plasmon at 13.54 eV.", "For light polarised along a, the ε₂ of the transitions between bands is already over 1 at 0.3 eV, the lowest energy that is looked at, so no onset is given. A clear window, in which it stays under 1 just above the plasmon, is looked for only where the plasmon lies under 5 eV.", "At 633 nm, depending on the polarisation, it reflects 57% along a, 61% along b and 58% along c, a contrast of 4 points.", "The absorption of a small sphere of it in water has no strong, clear peak between 0.5 and 5 eV, but rises to 50 μm² per μm³ by 5 eV. The sphere's plasmon needs ε₁ near −3.5 and a small ε₂.", "From 2.48 eV to 2.99 eV, ε₁ is negative for one polarisation and positive for another, and that is the widest of several such stretches. But to count as hyperbolic it has to be larger in size than ε₂ in both, and no such range is 0.05 eV wide. Within that stretch it comes nearest at 2.72 eV, where ε is 5.4 + 29i along a, −4.1 + 30i along b and 4.0 + 28i along c."]}, "run_times": {"this_property": ["r²SCAN single point with independent-particle optics (8 atoms, 504 k-points, 77 empty bands, k·p interpolation between the k-points): 44 min on 4 vCPUs (AMD EPYC)."]}}